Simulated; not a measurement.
{"formula": "Au5As", "space_group": "Amm2", "property": "Bader charges", "method": {"name": "r²SCAN, with Bader's analysis of the density", "program": "our DFT code", "known_error": "In our tests on over 100 crystals, our DFT code's and VASP's mean charges of an element differed by 0.01 e in the median, and by about 0.3 e at most, in perchlorates, where our DFT code's match a calculation with all the electrons."}, "notes": ["A Bader charge is not an oxidation state: in a salt it's usually smaller, and in an alloy it also counts how the atoms share the space.", "Our own script averages the atoms' charges, and gives any maximum of the density on a bond between two like atoms of a non-metal or metalloid to those atoms.", "Electrons between the atoms, as in an electride, count as an atom's unless the density has a maximum there.", "The values leave out spin–orbit coupling."], "structure": {"cell": {"a": 4.877, "b": 2.869, "c": 15.298}, "sites": [["Au", "2a", 0, 0, 0], ["Au", "2a", 0, 0, 0.3345], ["Au", "2a", 0, 0, 0.6675], ["Au", "2b", 0.5, 0, 0.1068], ["Au", "2b", 0.5, 0, 0.4412], ["As", "2b", 0.5, 0, 0.7678]], "relaxed_in": "r²SCAN", "starting_structure": "a calculated one from the Alexandria database"}, "values": {"mean_charges_e": {"Au": -0.04, "As": 0.19}, "mean_basin_volumes_Å3": {"Au": 18.0, "As": 16.9}}, "ground_state": {"method": "r²SCAN", "program": "our DFT code", "energy_above_hull_meV_per_atom": 147, "magnetic_order": "none"}, "repeats": [{"of": "Bader's analysis", "report": ["The program critic2 divided VASP's r²SCAN density of our DFT code's structure among the atoms by Bader's method.", "Bader charges, in e, as each element's mean: Au −0.04 and As +0.19.", "Where an element's atoms differ, their charges by site are: Au1 −0.01, Au2 −0.06, Au3 −0.05, Au4 −0.04 and Au5 −0.03."]}], "run_times": {"this_property": ["Our DFT code, r²SCAN single point with Bader charges (6 atoms, 800 k-points): 64 s on 4 vCPUs (Intel Xeon)."]}}